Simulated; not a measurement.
{"formula": "Zr3O3N2", "space_group": "Cm", "property": "electric field gradients and quadrupole couplings", "method": {"name": "r²SCAN", "program": "dft", "known_error": "In our tests on 74 crystals, 83 quadrupole couplings of various elements lay typically 10% from the measured ones, and within 25% four times in five, though small ones can be far off."}, "notes": ["The gradients are for atoms at rest. Vzz is the tensor's principal value of largest size. A coupling is the size of eQVzz/h, for the isotope's tabulated quadrupole moment Q (Stone, IAEA, INDC(NDS)-0833, 2021). A site's number counts its element's sites in the structure's order.", "The remaining notes are on the crystal's structure and ground state.", "The gap in r²SCAN is typically 20 to 30% too narrow, by our tests."], "caution": "Some of these results are doubtful; see the notes after them.", "structure": {"cell": {"a": 10.695, "b": 4.01, "c": 10.71, "beta": 90.59}, "sites": [["Zr", "2a", 0, 0, 0], ["Zr", "2a", 0.0063, 0, 0.3839], ["Zr", "2a", 0.045, 0, 0.6924], ["Zr", "2a", 0.6716, 0, 0.193], ["Zr", "2a", 0.7194, 0, 0.5], ["Zr", "2a", 0.7266, 0, 0.8834], ["O", "2a", 0.1098, 0, 0.1952], ["O", "2a", 0.171, 0, 0.8634], ["O", "2a", 0.6166, 0, 0.7005], ["O", "2a", 0.8183, 0, 0.3289], ["O", "2a", 0.8206, 0, 0.0631], ["O", "2a", 0.9075, 0, 0.5561], ["N", "2a", 0.1601, 0, 0.5226], ["N", "2a", 0.565, 0, 0.3633], ["N", "2a", 0.5686, 0, 0.0188], ["N", "2a", 0.9092, 0, 0.8292]], "relaxed_in": "r²SCAN", "starting_structure": "a calculated one from the Materials Project"}, "values": {"sites": {"Zr1": {"Vzz_1e21_V_per_m2": 6.78, "asymmetry": 0.6, "isotope": "91Zr", "quadrupole_coupling_size_MHz": 28.9, "highest_NQR_line_MHz": 8.16}, "Zr2": {"Vzz_1e21_V_per_m2": 8.91, "asymmetry": 0.32, "isotope": "91Zr", "quadrupole_coupling_size_MHz": 37.9, "highest_NQR_line_MHz": 11.2}, "Zr3": {"Vzz_1e21_V_per_m2": -13.4, "asymmetry": 0.41, "isotope": "91Zr", "quadrupole_coupling_size_MHz": 56.8, "highest_NQR_line_MHz": 16.5}, "Zr4": {"Vzz_1e21_V_per_m2": -10.7, "asymmetry": 0.43, "isotope": "91Zr", "quadrupole_coupling_size_MHz": 45.6, "highest_NQR_line_MHz": 13.2}, "Zr5": {"Vzz_1e21_V_per_m2": 10.5, "asymmetry": 0.32, "isotope": "91Zr", "quadrupole_coupling_size_MHz": 44.9, "highest_NQR_line_MHz": 13.2}, "Zr6": {"Vzz_1e21_V_per_m2": -10.7, "asymmetry": 0.53, "isotope": "91Zr", "quadrupole_coupling_size_MHz": 45.6, "highest_NQR_line_MHz": 13.0}, "O1": {"Vzz_1e21_V_per_m2": 0.2, "asymmetry": 0.87, "isotope": "17O", "quadrupole_coupling_size_MHz": 0.124, "highest_NQR_line_MHz": 0.033}, "O2": {"Vzz_1e21_V_per_m2": -0.56, "asymmetry": 0.09, "isotope": "17O", "quadrupole_coupling_size_MHz": 0.344, "highest_NQR_line_MHz": 0.103}, "O3": {"Vzz_1e21_V_per_m2": -0.58, "asymmetry": 0.12, "isotope": "17O", "quadrupole_coupling_size_MHz": 0.359, "highest_NQR_line_MHz": 0.108}, "O4": {"Vzz_1e21_V_per_m2": -1.15, "asymmetry": 0.25, "isotope": "17O", "quadrupole_coupling_size_MHz": 0.715, "highest_NQR_line_MHz": 0.212}, "O5": {"Vzz_1e21_V_per_m2": -1.35, "asymmetry": 0.67, "isotope": "17O", "quadrupole_coupling_size_MHz": 0.837, "highest_NQR_line_MHz": 0.234}, "O6": {"Vzz_1e21_V_per_m2": -1.45, "asymmetry": 0.7, "isotope": "17O", "quadrupole_coupling_size_MHz": 0.898, "highest_NQR_line_MHz": 0.25}, "N1": {"Vzz_1e21_V_per_m2": 0.85, "asymmetry": 0.52, "Vzz_axis": "at 78° to its shortest bond (to Zr)", "isotope": "14N", "quadrupole_coupling_size_MHz": 0.421, "highest_NQR_line_MHz": 0.371}, "N2": {"Vzz_1e21_V_per_m2": 0.8, "asymmetry": 0.12, "Vzz_axis": "towards a neighbouring Zr", "isotope": "14N", "quadrupole_coupling_size_MHz": 0.396, "highest_NQR_line_MHz": 0.309}, "N3": {"Vzz_1e21_V_per_m2": -1.05, "asymmetry": 0.86, "Vzz_axis": "towards a neighbouring Zr", "isotope": "14N", "quadrupole_coupling_size_MHz": 0.521, "highest_NQR_line_MHz": 0.502}, "N4": {"Vzz_1e21_V_per_m2": 2.78, "asymmetry": 0.45, "Vzz_axis": "along b", "isotope": "14N", "quadrupole_coupling_size_MHz": 1.38, "highest_NQR_line_MHz": 1.19}}}, "ground_state": {"method": "r²SCAN", "program": "dft", "energy_above_hull_meV_per_atom": 37, "magnetic_order": "none"}, "notes_on_the_results": {"notes": ["By Löwdin's projections, N1's p orbital along the axis of Vzz holds 1.44 electrons, and the two across it 1.44 each on average; N3's p orbital along the axis of Vzz holds 1.48 electrons, and the two across it 1.43 each on average; N4's p orbital along the axis of Vzz holds 1.40 electrons, and the two across it 1.43 each on average. These counts move charge from anions to cations, so they compare only between sites with like neighbours, and to about 0.03 electron. In our tests an imbalance of under 0.2 electron followed the gradient poorly.", "Where the asymmetry is near 1, Vzz's sign and axis say little.", "The remaining notes are on the crystal's structure and ground state.", "Another structure of this formula, one from the Materials Project in space group Cm too but with its atoms arranged differently, lies 34 meV per atom below the crystal."]}, "run_times": {"this_property": ["r²SCAN single point with electric field gradients (16 atoms, 160 k-points): 10 s on 16 vCPUs (AMD EPYC).", "r²SCAN single point (16 atoms, 160 k-points): 12 s on 16 vCPUs (AMD EPYC).", "Together these used 5.9 vCPU-minutes."]}}